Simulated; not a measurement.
{"title": "Ligand's removal by a hydrogen atom, on α-cristobalite SiO₂(101) with 4.9 single silanols per nm²: first SiH(NMe₂)₃ binds at O–H and loses NMe₂ as HNMe₂; and in this step an H atom takes the grafted group's NMe₂, as HNMe₂", "sort": "ligand's removal by a hydrogen atom", "process": "Steps of this sort occur in a plasma's half-cycle of atomic layer deposition. These molecules and this surface are one of many combinations that were calculated for comparison, and need not be a working process.", "equation": "O–SiH(NMe₂)₂* + H → O–SiH(NMe₂)* + HNMe₂", "notation": "A star marks what is bound to the surface. The atoms before a grafted atom count the surface's hydrogens that its ligands have taken, and it may be bonded to more. NMe₂ is dimethylamido.", "surface": "α-cristobalite SiO₂(101) with 4.9 single silanols per nm², carrying the product of O–H* + SiH(NMe₂)₃ → O–SiH(NMe₂)₂* + HNMe₂. Its Si atom is bonded to one O of the face's own", "molecules": ["SiH(NMe₂)₃, tris(dimethylamino)silane (3DMAS)", "H, hydrogen atom", "HNMe₂, dimethylamine"], "series": [{"series": "on several surfaces: first SiH(NMe₂)₃ binds at X–H and loses NMe₂ as HNMe₂; and in this step an H atom takes the grafted group's NMe₂, as HNMe₂", "what_changes": "the surface", "here": "α-cristobalite SiO₂(101) with 4.9 single silanols per nm²"}, {"series": "on α-cristobalite SiO₂(101) with 4.9 single silanols per nm²: first SiHL₃ binds at O–H and loses L as HL; and in this step an H atom takes the grafted group's L, as HL", "what_changes": "the ligand L", "here": "NMe₂"}, {"series": "on α-cristobalite SiO₂(101) with 4.9 single silanols per nm²: first a precursor of Si binds at O–H and loses NMe₂ as HNMe₂; and in this step an H atom takes the grafted group's NMe₂, as HNMe₂", "what_changes": "the rest of the precursor", "here": "SiH(NMe₂)₃"}], "method": {"slab": "The slab was cut from the bulk crystal, with two sheets of tetrahedra. Its lowest layers are held at the bulk's places, and their cut bonds are capped with H. Its top was annealed with the learned potential PET-MAD-S 1.6, and r²SCAN+rVV10 then chose among several forms. The cell has r²SCAN+rVV10's own lattice constants. For this record DFT relaxed all but the 40 held atoms of the slab's 131 (Si₃₃C₄H₂₈N₂O₆₄), in a periodic cell of 12.86 by 12.86 Å at 99° (1.63 nm²) that is 27.5 Å high.", "dft": "Plane-wave PAW DFT in our DFT code, with a cutoff of 540 eV (around which the plane waves fade out), the Γ point alone, Gaussian smearing of 0.01 eV and a dipole correction. Each gas is one molecule in a box, at the same cutoff. Structures were converged on r²SCAN+rVV10's own forces, to 0.03 eV/Å unless a doubt says otherwise, by our optimiser, in which a learned potential only chooses the next point. Each energy is then a single point with a search for lower electronic states, magnetic ones included. The values in HSE06-D3(BJ), rev-vdW-DF2 and RPBE are such single points on r²SCAN+rVV10's structures, and not those methods' own minima or saddles. RPBE has no dispersion term, so can put a state that dispersion binds, as it does a large adsorbed molecule, far too high.", "search": "Paths were searched with the potential PET-MAD (PET-MAD-S 1.6, learned from r²SCAN without spin), with D3(BJ) added. From 2 choices of reacting atoms it relaxed 160 poses with the bonds half made, tried to climb from 23 of them to saddles, and drove the bonds from 20 other starts, and found 11 paths, repeats included. One of the lowest paths was then tried in DFT. Each saddle has a negative curvature in DFT, and was followed down on both sides. A lower path, or another reaction altogether, may exist. Any barrier between the gas and the path's start wasn't searched for in DFT.", "clusters": "A value “on a cluster” is the slab's in HSE06-D3(BJ), plus the named method's less HSE06-D3(BJ)'s on C2H11N2OSi, which is cut from each structure around the reacting atoms, with H on its 3 cut bonds. A gas is its own cluster. Those runs are our DFT code's, all-electron and scalar-relativistic, with the functionals in x2c-TZVPPall with added diffuse functions, and with no counterpoise correction. CCSD(T) is on restricted Hartree–Fock orbitals, with a frozen core and frozen natural orbitals, in x2c-TZVPPall, and MP2 adds the step to x2c-QZVPPall with diffuse functions, without extrapolating. Whatever the cluster leaves out, such as most of a molecule's binding by dispersion, stays the hybrid's. As a test of the cut, the change from r²SCAN+rVV10 to HSE06-D3(BJ) in the reaction energy differs by 0.00 eV between cluster and slab, or 1% of that value.", "zero_point_terms": "They are harmonic, from the vibrations of 14 atoms at and around the reacting bonds, with all the others held. Each is for r²SCAN+rVV10's own states, and needn't suit a method whose value is between others.", "warnings": "The optimiser's points go through the program's interface for dynamics, which can warn of a trajectory's energy whenever the search jumps to an unrelated structure. A real change of electronic state at a given structure shows against its single point, and is then listed as a doubt."}, "known_errors": ["This sort of step hasn't been checked against measurements. Where 17 of our saddles' energies from the gas were set against experiments, mostly for small molecules on silicon and metals, r²SCAN+rVV10 was off by 0.38 eV on average (70% of their mean size), and too low in 16. On the same structures the error was 0.30 eV (55%) in rev-vdW-DF2, 0.28 eV (51%) in RPBE.", "In 97 random steps of this kind, searched with one potential, a second search with twice the tries found a path more than 0.1 eV lower, or one with no barrier, in 16, where barriers averaged 0.9 eV. Three slower ones hadn't ended, and neither search can find a mechanism that wasn't among its routes.", "On our structures, mostly of non-metals, VASP's single points repeated 133 of r²SCAN+rVV10's barriers to 0.008 eV on average (1% of their mean size), and 159 reaction energies to 0.012 eV (1%). A finer k-mesh moved such values by under 0.01 eV on average (under 1%), and by 0.17 eV at most.", "Energies are electronic ones, extrapolated to no smearing, with no zero-point, thermal or entropy terms and no spin–orbit coupling. They hold for this slab and coverage, and the slab's size wasn't varied for this case."], "doubts": ["Some of these results are doubtful; see the notes after them."], "reacting_bonds": {"site_and_mechanism": "at the ligand's N", "bonds_to_form": ["H132–N124"], "bonds_free_to_break_or_stay": ["Si112–N124"]}, "outcome": "One saddle was found on the path.", "values": [{"quantity": "barrier, for a part of the step", "definition": "The energy of the saddle less that of the path's start. That minimum lies above the reactants apart in ωB97M-V on a cluster, so there the rise from the gas is larger.", "eV": {"r²SCAN+rVV10": 0.41, "CCSD(T) on a cluster": 0.51, "HSE06-D3(BJ)": 0.46, "rev-vdW-DF2": 0.29, "RPBE": 0.36, "ωB97M-V on a cluster": 0.51}, "agreement": "The slab's 3 methods with dispersion span 0.17 eV, or 41% of r²SCAN+rVV10's value.", "zero_point_term_to_add_eV": {"r²SCAN+rVV10": 0.06}}, {"quantity": "saddle's energy from the gas, for a part of the step", "definition": "The energy of the saddle less that of the reactants apart. It's negative where the saddle lies below the gas's level.", "eV": {"r²SCAN+rVV10": 0.28, "CCSD(T) on a cluster": 0.52, "HSE06-D3(BJ)": 0.46, "rev-vdW-DF2": 0.16, "RPBE": 0.46, "ωB97M-V on a cluster": 0.56}, "agreement": "The slab's 3 methods with dispersion agree on the sign, and span 0.30 eV, or 107% of r²SCAN+rVV10's value. RPBE, without dispersion, has the same sign as r²SCAN+rVV10.", "zero_point_term_to_add_eV": {"r²SCAN+rVV10": 0.12}}, {"quantity": "reverse barrier, for a part of the step", "definition": "The energy of the saddle less that of the path's end.", "eV": {"r²SCAN+rVV10": 0.04, "CCSD(T) on a cluster": null, "HSE06-D3(BJ)": 0.06, "rev-vdW-DF2": 0.08, "RPBE": 0.06, "ωB97M-V on a cluster": null}, "agreement": "The slab's 3 methods with dispersion span 0.04 eV.", "zero_point_term_to_add_eV": {"r²SCAN+rVV10": -0.13}}, {"quantity": "largest rise", "definition": "Each method's own largest rise from one state to a later one, between the reactants and the products, among the states that it calculated. In r²SCAN+rVV10 it's from the path's start to the saddle.", "eV": null, "withheld_because": ["The path ends before the leaving molecule has parted, so the rise out of its well on the surface is unknown."]}, {"quantity": "adsorption energy", "definition": "The energy of the path's start less that of the reactants apart. It's negative where the gas binds, before it reacts. Only places near the reacting sites were searched.", "eV": {"r²SCAN+rVV10": -0.13, "CCSD(T) on a cluster": 0.0, "HSE06-D3(BJ)": -0.01, "rev-vdW-DF2": -0.13, "RPBE": 0.09, "ωB97M-V on a cluster": 0.05}, "agreement": "The slab's 3 methods with dispersion agree on the sign, and span 0.12 eV, or 92% of r²SCAN+rVV10's value. RPBE, without dispersion, has the opposite sign to r²SCAN+rVV10. ωB97M-V on a cluster has the opposite sign to r²SCAN+rVV10.", "zero_point_term_to_add_eV": {"r²SCAN+rVV10": 0.06}}, {"quantity": "reaction energy", "definition": "The energy of the products apart less that of the reactants apart. It's negative where the step releases energy. The surface after was relaxed from this path's end, and may not be in its lowest form.", "eV": {"r²SCAN+rVV10": 0.24, "CCSD(T) on a cluster": 0.36, "HSE06-D3(BJ)": 0.26, "rev-vdW-DF2": 0.09, "RPBE": -0.46, "ωB97M-V on a cluster": 0.41}, "agreement": "The slab's 3 methods with dispersion agree on the sign, and span 0.17 eV, or 71% of r²SCAN+rVV10's value. RPBE, without dispersion, has the opposite sign to r²SCAN+rVV10.", "zero_point_term_to_add_eV": {"r²SCAN+rVV10": 0.22}}, {"quantity": "reaction energy before anything leaves", "definition": "The energy of the path's end less that of the reactants apart.", "eV": null, "withheld_because": ["At the path's end what is to leave hasn't yet parted from its centre, so that state isn't the product."]}, {"quantity": "desorption energy of what leaves", "definition": "The energy of the products apart less that of the path's end. It includes the surface's relaxation afterwards, and no barrier to it was searched for.", "eV": null, "withheld_because": ["At the path's end what is to leave hasn't yet parted from its centre, so that state isn't the product."]}], "notes": ["A separate search over sites and conformers found no product of this equation alone that lies more than 0.05 eV below this path's.", "In the potential, 11 of the 11 paths that were found reached the product with no saddle.", "No rate is given, since the barrier or the vibrations that were calculated don't support one.", "CCSD(T) on a cluster gave no energy for the path's end. A closed shell or a doublet on the cluster can't stand for the slab's spin.", "ωB97M-V on a cluster gave no energy for the path's end. A closed shell or a doublet on the cluster can't stand for the slab's spin."], "states": {"about": "All of these are r²SCAN+rVV10's, unless a key names another method. An atom's number is its place in the cell, and a bonded neighbour is any atom within about 1.3 times the sum of the covalent radii, which at a saddle can be a mere contact. Energies count from the surface before the step, with any arriving gas far away. An imaginary wavenumber is from DFT's curvature along a direction that the optimiser's model gave, so its size is a lower limit. Stiff vibrations are the harmonic ones above 1300 cm⁻¹, of the atoms around the reacting bonds alone. Atoms' moments are Hirshfeld's. A slab's gap and edges are those of the whole thin slab at its k-points, surface states and underside included, so they aren't the material's own. Where a molecule has no bound empty level, its LUMO is a state of its box. The dipole is the whole cell's, and is positive where its positive end is on top.", "in_order": [{"state": "the surface before the step", "is": "a minimum", "lengths_Å": {"Si112–N124": 1.69}, "bonded_neighbours_Å": {"Si112": "H113 1.48, O104 1.63, N124 1.69, N115 1.76", "N124": "C123 1.45, C125 1.45, Si112 1.69"}, "bader_charges_e": {"Si112": 3.15, "N124": -1.57}, "gap_eV": {"r²SCAN+rVV10": 4.43, "HSE06-D3(BJ)": 5.27}, "band_edges_from_the_vacuum_eV": {"r²SCAN+rVV10": {"highest_filled": -5.44, "lowest_empty": -1.01}, "HSE06-D3(BJ)": {"highest_filled": -6.13, "lowest_empty": -0.86}}, "dipole_e_Å": 0.44}, {"state": "the arriving gas", "is": "an atom of H", "bonded_neighbours_Å": {"H132": "none"}, "bader_charges_e": {"H132": 0.0}, "moments_muB": {"molecule": 1.0, "H132": 1.0}}, {"state": "the path's start", "is": "a minimum", "energy_eV": -0.13, "lengths_Å": {"H132–N124": 2.28, "Si112–N124": 1.71}, "bonded_neighbours_Å": {"Si112": "H113 1.48, O104 1.62, N124 1.71, N115 1.76", "N124": "C123 1.45, C125 1.45, Si112 1.71", "H132": "none"}, "bader_charges_e": {"Si112": 3.16, "N124": -1.54, "H132": -0.05}, "moments_muB": {"cell": 1.0, "H132": 0.77, "N124": 0.11}, "gap_eV": {"r²SCAN+rVV10": 3.1, "HSE06-D3(BJ)": 4.27}, "dipole_e_Å": 0.45}, {"state": "the saddle", "is": "a saddle", "energy_eV": 0.28, "lengths_Å": {"H132–N124": 1.28, "Si112–N124": 1.79}, "angles_deg": {"Si112–N124–H132": 112}, "imaginary_wavenumber_per_cm": 924, "bonded_neighbours_Å": {"Si112": "H113 1.48, O104 1.61, N115 1.74, N124 1.79", "N124": "H132 1.28, C123 1.48, C125 1.48, Si112 1.79", "H132": "N124 1.28"}, "bader_charges_e": {"Si112": 3.13, "N124": -1.4, "H132": -0.06}, "moments_muB": {"cell": 1.0, "H132": 0.36, "N124": 0.15}, "gap_eV": {"r²SCAN+rVV10": 1.32, "HSE06-D3(BJ)": 1.52}, "dipole_e_Å": 0.63}, {"state": "the path's end", "is": "a minimum", "energy_eV": 0.24, "lengths_Å": {"H132–N124": 1.1, "Si112–N124": 1.83}, "bonded_neighbours_Å": {"Si112": "H113 1.47, O104 1.60, N115 1.72, N124 1.83", "N124": "H132 1.10, C123 1.49, C125 1.50, Si112 1.83", "H132": "N124 1.10"}, "bader_charges_e": {"Si112": 3.13, "N124": -1.39, "H132": 0.08}, "moments_muB": {"cell": 1.0, "H132": 0.21, "H102": 0.14}, "gap_eV": {"r²SCAN+rVV10": 0.9, "HSE06-D3(BJ)": 0.96}, "dipole_e_Å": 0.64}, {"state": "the surface after the step", "is": "a minimum", "stiff_vibrations_per_cm": [2139], "bonded_neighbours_Å": {"Si112": "H113 1.49, O104 1.63, N115 1.75"}, "bader_charges_e": {"Si112": 2.33}, "moments_muB": {"cell": 1.0, "Si112": 0.71}, "gap_eV": {"r²SCAN+rVV10": 2.62, "HSE06-D3(BJ)": 3.16}, "band_edges_from_the_vacuum_eV": {"r²SCAN+rVV10": {"highest_filled": -5.34, "lowest_empty": -2.72}, "HSE06-D3(BJ)": {"highest_filled": -5.77, "lowest_empty": -2.61}}, "dipole_e_Å": 0.41}, {"state": "the leaving gas", "is": "a molecule of C₂H₇N", "lengths_Å": {"H132–N124": 1.01}, "bonded_neighbours_Å": {"N124": "H132 1.01, C123 1.45, C125 1.45", "H132": "N124 1.01"}, "bader_charges_e": {"N124": -1.03, "H132": 0.34}, "homo_lumo_gap_eV": {"r²SCAN+rVV10": 5.15, "HSE06-D3(BJ)": 5.6}}]}, "structures": {"about": "Positions in Å of the reacting groups and the atoms that hold them, with the vacuum along +z. The slab is periodic in its plane, so two bonded atoms may be printed a cell apart. The minima and saddles are r²SCAN+rVV10's.", "the path's start": "O104 4.86 11.60 14.20; Si112 4.43 11.69 15.76; H113 5.31 10.84 16.58; N115 2.80 11.04 15.83; C123 4.70 13.54 17.77; N124 4.51 13.29 16.35; C125 4.13 14.48 15.60; H126 5.04 12.64 18.27; H127 3.77 13.88 18.25; H128 5.46 14.32 17.92; H129 4.92 15.24 15.68; H130 3.99 14.25 14.55; H131 3.20 14.91 15.97; H132 6.72 13.11 15.84", "the saddle": "O104 4.91 11.65 14.23; Si112 4.51 11.78 15.78; H113 5.52 11.11 16.62; N115 2.93 11.07 15.93; C123 4.69 13.76 17.70; N124 4.61 13.51 16.24; C125 3.61 14.41 15.60; H126 5.33 13.02 18.17; H127 3.70 13.73 18.15; H128 5.14 14.75 17.83; H129 3.97 15.43 15.71; H130 3.55 14.18 14.54; H131 2.63 14.30 16.06; H132 5.68 14.06 15.83", "the path's end": "O104 4.94 11.66 14.22; Si112 4.54 11.82 15.76; H113 5.55 11.16 16.61; N115 2.95 11.18 15.97; C123 4.74 13.86 17.65; N124 4.71 13.59 16.19; C125 3.74 14.51 15.51; H126 5.41 13.15 18.14; H127 3.73 13.76 18.06; H128 5.12 14.87 17.79; H129 4.13 15.53 15.62; H130 3.70 14.27 14.45; H131 2.76 14.41 15.95; H132 5.69 13.96 15.84"}, "notes_on_the_results": {"doubts": ["Si112–N124 is still whole at the path's end. No saddle was sought for its breaking, so the saddles given are those of other parts of the step."]}, "run_times": ["search for the lowest product with the learned potential PET-MAD and D3(BJ), 2 runs (132 to 141 atoms): 574 to 1,031 s each on 16 vCPUs (AMD EPYC).", "first guesses at the step's saddles with the learned potential PET-MAD and D3(BJ) (141 atoms): 872 s on 16 vCPUs (Intel Xeon).", "relaxations with a learned potential, and not DFT (131 atoms): 68 s on one shared H100.", "checks of the proposed structures with the learned potential PET-MAD and D3(BJ) (141 atoms): 73 s on 8 vCPUs (AMD EPYC).", "r²SCAN+rVV10 relaxation in our DFT code, with the learned potential PET-MAD choosing the steps, 10 runs (112 to 131 atoms): 32 to 1,260 s each on 16 vCPUs (AMD EPYC, Intel Xeon).", "r²SCAN+rVV10 single point in our DFT code, with a search for lower electronic states, 13 runs (112 to 132 atoms): 43 to 207 s each on 16 vCPUs (AMD EPYC, Intel Xeon).", "r²SCAN+rVV10 relaxation of a molecule in our DFT code, with the learned potential PET-MAD choosing the steps, 4 runs (1 to 29 atoms): 19 to 43 s each on 8 vCPUs (AMD EPYC).", "r²SCAN+rVV10 single point of a molecule in our DFT code, with a search for lower electronic states, 4 runs (1 to 29 atoms): 22 to 45 s each on 8 vCPUs (AMD EPYC).", "search for the step's paths with the learned potential PET-MAD and D3(BJ) (132 atoms): 2,067 s on 16 vCPUs (Intel Xeon).", "r²SCAN+rVV10 search for saddles and their ends in our DFT code, with the learned potential PET-MAD choosing the steps (132 atoms): 2,597 s on 16 vCPUs (AMD EPYC).", "rev-vdW-DF2 single point of a molecule in our DFT code, with a search for lower electronic states, 2 runs (1 to 10 atoms): 16 to 17 s each on 8 vCPUs (AMD EPYC).", "RPBE single point of a molecule in our DFT code, with a search for lower electronic states, 2 runs (1 to 10 atoms): 10 s each on 8 vCPUs (AMD EPYC).", "HSE06-D3(BJ) single point of a molecule in our DFT code, with a search for lower electronic states, 2 runs (1 to 10 atoms): 9 to 20 s each on 8 vCPUs (AMD EPYC).", "rev-vdW-DF2 single point in our DFT code, with a search for lower electronic states (131 atoms): 38 s on 16 vCPUs (AMD EPYC).", "RPBE single point in our DFT code, with a search for lower electronic states (131 atoms): 29 s on 16 vCPUs (AMD EPYC).", "HSE06-D3(BJ) single point in our DFT code, with a search for lower electronic states (131 atoms): 17 s on one H200.", "rev-vdW-DF2 single points on 4 structures in our DFT code, with a search for lower electronic states (132 atoms): 311 s on 16 vCPUs (AMD EPYC).", "RPBE single points on 4 structures in our DFT code, with a search for lower electronic states (132 atoms): 241 s on 16 vCPUs (AMD EPYC).", "HSE06-D3(BJ) single points on 4 structures in our DFT code, with a search for lower electronic states (132 atoms): 55 s on one H200.", "r²SCAN+rVV10 force constants by finite differences in our DFT code, 5 runs (122 to 132 atoms): 633 to 2,608 s each on 16 vCPUs (AMD EPYC, Intel Xeon).", "r²SCAN+rVV10 force constants by finite differences in our DFT code, 2 runs (1 to 10 atoms): 34 to 153 s each on 8 vCPUs (AMD EPYC).", "single points of a molecule or a capped cluster in HSE06-D3(BJ), ωB97M-V, r²SCAN+rVV10, in a triple-zeta basis, in our DFT code, 6 runs (1 to 17 atoms): 3 to 16 s each on 8 vCPUs (AMD EPYC).", "CCSD(T) of a molecule or a capped cluster in a triple-zeta basis, with MP2 in a quadruple-zeta one, in our DFT code, 3 runs (16 to 17 atoms): 45 to 378 s each on 16 vCPUs (AMD EPYC, Intel Xeon).", "CCSD(T) of a molecule or a capped cluster in a triple-zeta basis, with MP2 in a quadruple-zeta one, in our DFT code, 3 runs (1 to 10 atoms): 2 to 24 s each on 8 vCPUs (AMD EPYC)."]}